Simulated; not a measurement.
{"formula": "C4H24B2MgN4", "space_group": "P2_12_12", "property": "orbital make-up of the electronic states", "method": {"name": "r²SCAN+rVV10, with Löwdin's projections of the states", "program": "our DFT code", "known_error": "In our tests on 61 crystals, our DFT code and VASP agreed within 0.05 eV on a centre and 1 point on a share nine times in ten, but another choice of orbitals often changes a share by 10 to 60% of itself, and typically moves a centre by 0.1 eV, or by 0.3 for an early metal's d and 0.7 for a metal's p."}, "notes": ["Our DFT code projects the states on free atoms' orbitals, made orthogonal by Löwdin's method, and our own script averages over energy, so counts and shares are approximate.", "A shell's centre is the mean energy of the middle 80% of its filled states, over all its element's atoms, and its marks are the means around their 10% and 90% points. Its count includes its share of the bonds, so a formally empty shell has one too.", "What a shell has below the lowest energy that is counted, as in the 2s bands of N, O and F, is left out, so its count can be short.", "Energies are from the valence-band top, and states are counted down to −12 eV. A shell may have gaps between its marks, so its centre is a mean and needn't be a level. Weight in a distant band can pull a mark far out, and the centre too.", "The shares of the highest filled and the lowest empty state are means over any states that are degenerate with them. Those within 0.3 eV can differ, since a flatter band nearby can outweigh that state.", "The remaining notes are on the crystal's structure and ground state.", "In a crystal of molecules, the gap in r²SCAN+rVV10 was typically 35 to 45% narrower than by G₀W₀ in our tests."], "caution": "Some of these results are doubtful; see the notes after them.", "values": {"filled_shells": {"N 2p": {"electrons_per_atom": 4.1, "centre_eV": -3.89, "lower_mark_eV": -7.2, "upper_mark_eV": -0.5}, "H 1s": {"electrons_per_atom": 0.7, "centre_eV": -3.48, "lower_mark_eV": -7.6, "upper_mark_eV": -0.4}, "B 2p": {"electrons_per_atom": 2.9, "centre_eV": -0.8, "lower_mark_eV": -1.9, "upper_mark_eV": -0.2}, "C 2p": {"electrons_per_atom": 2.9, "centre_eV": -4.26, "lower_mark_eV": -7.2, "upper_mark_eV": -1.6}}, "shares_within_0.3_eV_of_the_valence_band_top_percent": {"H 1s": 34, "B 2p": 29, "N 2p": 29, "C 2p": 4, "the rest": 3}, "shares_within_0.3_eV_of_the_conduction_band_bottom_percent": {"H 1s": 38, "C 2p": 9, "B 2p": 7, "N 2p": 2, "the rest": 44}, "shares_of_the_highest_filled_state_percent": {"H 1s": 35, "B 2p": 29, "N 2p": 27, "C 2p": 7, "the rest": 2}, "shares_of_the_lowest_empty_state_percent": {"H 1s": 38, "C 2p": 9, "N 2p": 2, "B 2p": 1, "the rest": 50}}, "structure": {"cell": {"a": 8.363, "b": 9.002, "c": 6.974}, "sites": [["N", "4c", 0.146, 0.1224, 0.3225], ["N", "4c", 0.137, 0.7969, 0.1299], ["H", "4c", 0.0123, 0.389, 0.7533], ["H", "4c", 0.0671, 0.9058, 0.6748], ["H", "4c", 0.1019, 0.0628, 0.8695], ["H", "4c", 0.1181, 0.5102, 0.9577], ["H", "4c", 0.1313, 0.3403, 0.4478], ["H", "4c", 0.127, 0.0805, 0.4565], ["H", "4c", 0.1171, 0.7315, 0.0127], ["H", "4c", 0.1488, 0.3338, 0.1956], ["H", "4c", 0.1265, 0.5978, 0.2973], ["H", "4c", 0.1403, 0.7664, 0.4271], ["H", "4c", 0.2433, 0.3177, 0.8651], ["H", "4c", 0.2343, 0.6142, 0.7033], ["Mg", "2a", 0, 0, 0.1197], ["B", "2a", 0, 0, 0.77], ["B", "2b", 0, 0.5, 0.8551], ["C", "4c", 0.094, 0.2796, 0.3193], ["C", "4c", 0.0866, 0.7136, 0.3016]], "relaxed_in": "r²SCAN+rVV10", "starting_structure": "a measured one from the Crystallography Open Database"}, "ground_state": {"method": "r²SCAN+rVV10", "program": "our DFT code", "energy_above_hull_meV_per_atom": 162, "magnetic_order": "none"}, "notes_on_the_results": {"notes": ["The rest of the states lies in shells that aren't named, such as most elements' outer s, or in no orbital, as between the atoms. At the conduction-band bottom it is so large that the named shells are a poor description. Most metals' empty p shells aren't projected on, so their neighbours' counts and shares take in part of that weight.", "The remaining notes are on the crystal's structure and ground state.", "Its volume ends 11% smaller than in the measured structure from which it began. The calculation leaves out thermal and zero-point expansion."]}, "run_times": {"this_property": ["Our DFT code, r²SCAN+rVV10 single point with density of states (70 atoms, 36 k-points, 336-point k-mesh for the density of states): 59 s on 16 vCPUs (AMD EPYC)."]}}